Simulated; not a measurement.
{"formula": "K4LiPu3O8", "space_group": "R-3m", "property": "magnetic ground state among collinear orders", "method": {"name": "r²SCAN", "program": "dft", "known_error": "On compounds of Ce, Yb and the actinides in our tests, it told rightly whether a magnet has a net moment or is an antiferromagnet in 29 of 41, and gave moments to 30 of 43 that have no magnetic order."}, "notes": ["The moments are spins alone, and a site's is that within a sphere whose radius is about 0.4 of its atom's shortest bond.", "A label such as O1 counts that element's sites, in the structure's order.", "The values with spin–orbit coupling rest on a further run, with no atom moved and the spins started along c. All the others leave it out. A small change in an actinide's spin doesn't show that the coupling matters little.", "The polarisation is averaged over about 0.1 eV.", "A partly filled 5f shell has several states in r²SCAN, and a calculation can end in one that is up to 0.1 eV per atom above the lowest, with another gap and another ranking of the magnetic orders.", "The moments on plutonium are the spins alone, without the orbital moment, which opposes the spin and is usually as large or larger. The real moments on plutonium, and their order, may be quite different, or they may vanish.", "r²SCAN can give a metal moments that are too large, or that the real one lacks, and can choose the wrong order."], "caution": "Some of these results are doubtful; see the notes after them.", "structure": {"cell": {"a": 7.01, "c": 18.457}, "sites": [["K", "3a", 0, 0, 0], ["K", "9e", 0.5, 0, 0], ["Li", "3b", 0, 0, 0.5], ["Pu", "9d", 0.5, 0, 0.5], ["O", "6c", 0, 0, 0.231], ["O", "18h", 0.155, 0.845, 0.1044]], "relaxed_in": "r²SCAN", "starting_structure": "a calculated one from the Alexandria database"}, "values": {"magnetic_order": "ferromagnetic", "kind_of_order_is_decided_in_this_method": false, "net_moment_μB_per_formula_unit": 13.0, "magnetisation_T": 0.58, "site_moments_μB": {"Pu": 3.87, "O1": -0.04, "O2": -0.05}, "spin_polarisation_at_fermi_level_percent": 100, "whole_band_gap_of_the_insulating_spin_eV": 4.53, "with_spin_orbit": {"sizes_of_spin_moments_μB": {"Pu": 3.69}, "net_spin_moment_μB_per_formula_unit": 12.54}, "without_it_on_the_same_k_points": {"sizes_of_spin_moments_μB": {"Pu": 3.87}, "net_spin_moment_μB_per_formula_unit": 13.0}, "list_of_orders": [{"order": "parallel spins", "energy_meV_per_magnetic_atom": 0}, {"order": "spins opposed in none of the Pu–Pu pairs at 3.51 Å and all at 6.48 Å", "energy_meV_per_magnetic_atom": 0.1}, {"order": "spins opposed in 1/3 of the Pu–Pu pairs at 3.51 Å and 1/3 at 6.48 Å", "energy_meV_per_magnetic_atom": 8.7}, {"order": "spins opposed in 1/3 of the Pu–Pu pairs at 3.51 Å and 2/3 at 6.48 Å", "energy_meV_per_magnetic_atom": 8.7}]}, "ground_state": {"method": "r²SCAN", "program": "dft", "energy_above_hull_meV_per_atom": 38}, "notes_on_the_results": {"notes": ["By their coarse meshes of k-points, the list's energies can be several meV off.", "The magnetic order is undecided, since the lowest states are too close to rank with confidence. One of them has opposed spins and no net moment, and the values are for another.", "This is the lowest state found from eight collinear starts. The list's distances and energies, per Pu, are from rougher runs with fewer k-points, on the structure relaxed from parallel spins. With the full k-points, and relaxed only where that promised a gain, the best other state lies 0.2 meV per Pu higher. The list leaves out further states, from +13.7 up.", "The ground state's Fermi level lies less than 0.1 eV above a gap of about 0.6 eV, with 1 electron between them for every 16 atoms. It is a half-metal, with its gap in the minority spin. r²SCAN puts the filled 5f levels of plutonium too high and the empty ones too low, which can close a gap, and then makes its magnetic order and spin polarisation unreliable. Such salts are usually insulators, so the real crystal may well have a gap."]}}